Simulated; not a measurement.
{"material": "amorphous Be₀.₇Hf₀.₃O₁.₃ on GaN", "family": "amorphous insulators on GaN and silicon carbide", "design": {"channel": "GaN", "host": "Be", "guest": "Hf", "share": 0.3, "nitrogen": 0}, "what": "one cell of amorphous Be₀.₇Hf₀.₃O₁.₃", "formula": "Be38Hf16O70", "method": "Quenched from the melt with the learned potential PET-MAD, which also gave the vibrations, and relaxed with its cell in r²SCAN (our DFT code). The gap with vibrations is from one snapshot, so its difference from the gap at rest is noisy. A gap is at Γ. It passes over one filled level for every 20 anions, and up to as many empty ones that are spread over fewer than ten atoms. The optical permittivity is from r²SCAN in VASP.", "check_against_measurements": {"summary": "Barriers for holes were compared with 18 photoemission values from three groups, mostly of simple oxides on GaN. A change of insulator within one group's values was 0.63 eV off, against 1.03 eV for predicting no change, but among the metal oxides alone it was hardly better than predicting no change. Barriers for electrons failed the same check (1.6 eV off, no better than no change), and oxynitrides, the interface's own dipole and the other properties are unchecked.", "properties": {"barrier for holes": {"bar": "missed, with an error in a change of 0.63 eV, where 0.5 was allowed and predicting no change gives 1.03", "least_change_taken_as_resolved": "0.65 eV"}}, "failed": {"barrier for electrons": "an error in a change of 1.63 eV, against a bar of 0.50 and 1.60 for predicting no change"}}, "known_limit": "Against 12 measured cases on GaN and SiC, ten of this method's conduction edges were within about 0.8 eV, as often high as low. MgO's was about 3 eV too low, and that of an oxide of Al and Ti 1.5 eV too high. So a change in the barrier for electrons between insulators was no better than predicting none.", "caveats": ["By our own rule, a cell is partly crystallised if its cations' strongest Bragg peak is over half a perfect crystal's. Glassy ones have 0.15 to 0.4 of it, and some lie between.", "The hybrid's gaps of these glasses can miss those of real films by about 2 eV either way. Silica's is 9.9 eV against a measured 8.9 (Afanas'ev and Stesmans, 2000), and MgO's barriers on GaN are 2.3 eV for holes and 0.1 for electrons, against a measured 1.2 and 2.8 (Supardan and colleagues, 2019)."], "quench_ps": 15.3, "partly_crystallised": false, "density_g_cm3": 5.807, "optical_permittivity_zz": 3.43, "gap_ev": {"r2scan": 5.032, "hse06": 6.173, "dielectric_dependent_pbe0": 7.352, "dielectric_dependent_pbe0_with_vibrations": 6.869}, "cations": {"Be": {"anions_around": 3.605, "median_bond_angstrom": 1.598}, "Hf": {"anions_around": 6.5, "median_bond_angstrom": 2.099}}, "largest_force_left_ev_angstrom": 0.044, "structure_from_learned_potential": {"lattice_angstrom": [[10.73, 0.0, 0.0], [0.0, 10.73, 0.0], [0.0, 0.0, 10.73]], "sites_fractional": [["Hf", 0.963, 0.5882, 0.5795], ["O", 0.4839, 0.3515, 0.6711], ["O", 0.3612, 0.8889, 0.1509], ["O", 0.1973, 0.8849, 0.8502], ["O", 0.6735, 0.8733, 0.3929], ["O", 0.5057, 0.095, 0.6896], ["O", 0.5532, 0.7976, 0.6385], ["Be", 0.7411, 0.9353, 0.9147], ["O", 0.6407, 0.4608, 0.0064], ["Hf", 0.5731, 0.7188, 0.4572], ["O", 0.7712, 0.2518, 0.9651], ["O", 0.5275, 0.0602, 0.2206], ["O", 0.4622, 0.2057, 0.437], ["O", 0.7334, 0.8173, 0.8243], ["Be", 0.2175, 0.2506, 0.7512], ["O", 0.8494, 0.4523, 0.509], ["Be", 0.6397, 0.0375, 0.7029], ["Be", 0.7997, 0.1694, 0.6192], ["Hf", 0.3744, 0.2005, 0.0182], ["Hf", 0.8435, 0.4983, 0.319], ["O", 0.6854, 0.6665, 0.0964], ["Be", 0.9502, 0.3427, 0.5099], ["Hf", 0.0038, 0.8349, 0.3584], ["Be", 0.277, 0.6178, 0.4779], ["Be", 0.3314, 0.4408, 0.3551], ["Hf", 0.8548, 0.4136, 0.8577], ["Be", 0.4047, 0.7867, 0.6383], ["Hf", 0.5718, 0.2365, 0.2951], ["O", 0.7039, 0.3818, 0.255], ["Be", 0.6276, 0.314, 0.0006], ["Be", 0.7024, 0.1893, 0.8457], ["Be", 0.9925, 0.6719, 0.8795], ["Hf", 0.0714, 0.0738, 0.5419], ["O", 0.4877, 0.7817, 0.8764], ["Hf", 0.3558, 0.894, 0.9588], ["Hf", 0.8982, 0.1556, 0.3262], ["Be", 0.1729, 0.0675, 0.119], ["O", 0.5271, 0.2752, 0.1043], ["O", 0.977, 0.7337, 0.7355], ["O", 0.1223, 0.5941, 0.8625], ["Be", 0.1016, 0.2787, 0.9827], ["O", 0.0432, 0.9816, 0.7014], ["Be", 0.6224, 0.3459, 0.7349], ["O", 0.0723, 0.9565, 0.1483], ["Hf", 0.1596, 0.7994, 0.6857], ["O", 0.4754, 0.4166, 0.319], ["Be", 0.7354, 0.0008, 0.4541], ["O", 0.1382, 0.8875, 0.4892], ["O", 0.1313, 0.7496, 0.2367], ["O", 0.505, 0.7058, 0.2648], ["Be", 0.1561, 0.6576, 0.988], ["Be", 0.2673, 0.4596, 0.0893], ["O", 0.754, 0.2653, 0.7208], ["Be", 0.4674, 0.4505, 0.5631], ["Be", 0.9733, 0.0487, 0.0982], ["O", 0.1471, 0.5458, 0.1112], ["O", 0.3477, 0.2452, 0.8287], ["O", 0.8601, 0.5937, 0.9075], ["O", 0.3586, 0.9764, 0.394], ["Be", 0.3868, 0.0098, 0.2494], ["O", 0.0648, 0.1622, 0.0669], ["O", 0.2401, 0.3336, 0.0289], ["Be", 0.8259, 0.7422, 0.7456], ["Be", 0.2105, 0.4294, 0.5828], ["O", 0.0324, 0.5359, 0.3379], ["O", 0.2186, 0.3499, 0.3149], ["O", 0.9108, 0.9889, 0.4237], ["O", 0.296, 0.7111, 0.997], ["Be", 0.1135, 0.4767, 0.7896], ["Be", 0.5956, 0.7976, 0.7808], ["Hf", 0.7083, 0.8114, 0.2065], ["O", 0.3207, 0.7065, 0.7285], ["O", 0.331, 0.4744, 0.5136], ["O", 0.225, 0.1666, 0.6123], ["O", 0.288, 0.1289, 0.1994], ["Be", 0.3734, 0.4064, 0.7786], ["O", 0.6944, 0.0481, 0.8356], ["O", 0.574, 0.2674, 0.8627], ["Be", 0.8294, 0.1343, 0.0192], ["O", 0.9158, 0.7138, 0.4496], ["Be", 0.6798, 0.557, 0.6482], ["O", 0.3943, 0.5309, 0.1199], ["O", 0.8889, 0.5344, 0.1364], ["Be", 0.3868, 0.6624, 0.8528], ["O", 0.6819, 0.9305, 0.0629], ["O", 0.2447, 0.0558, 0.9843], ["O", 0.478, 0.0411, 0.9803], ["Hf", 0.3855, 0.0883, 0.549], ["O", 0.5712, 0.5515, 0.5529], ["Be", 0.5726, 0.5012, 0.8848], ["O", 0.2274, 0.4055, 0.7265], ["O", 0.9789, 0.4548, 0.7311], ["Be", 0.0901, 0.4021, 0.3698], ["O", 0.7203, 0.1415, 0.3775], ["O", 0.2676, 0.5867, 0.3285], ["Be", 0.2079, 0.2093, 0.295], ["O", 0.0, 0.3875, 0.9766], ["O", 0.0858, 0.3989, 0.5214], ["O", 0.434, 0.5196, 0.8525], ["O", 0.9521, 0.3293, 0.3396], ["O", 0.9045, 0.0204, 0.9566], ["O", 0.8909, 0.8137, 0.2036], ["O", 0.0372, 0.7478, 0.9982], ["O", 0.3215, 0.9134, 0.62], ["Be", 0.0341, 0.8144, 0.1218], ["Be", 0.8001, 0.5992, 0.0411], ["O", 0.784, 0.6503, 0.6443], ["Be", 0.5682, 0.0156, 0.0892], ["Be", 0.4743, 0.2177, 0.7643], ["O", 0.3748, 0.7365, 0.4843], ["Be", 0.0122, 0.4896, 0.0776], ["O", 0.1032, 0.2125, 0.834], ["O", 0.1004, 0.1337, 0.3631], ["Hf", 0.0785, 0.0346, 0.8789], ["O", 0.6707, 0.4793, 0.773], ["O", 0.1493, 0.6422, 0.5647], ["Hf", 0.5737, 0.5202, 0.1897], ["Hf", 0.3323, 0.7034, 0.188], ["Be", 0.2971, 0.8723, 0.4733], ["O", 0.8516, 0.1086, 0.1581], ["O", 0.6989, 0.6215, 0.3351], ["Be", 0.1306, 0.5998, 0.26], ["O", 0.7306, 0.0448, 0.5936], ["O", 0.9254, 0.2008, 0.5494]]}, "structure_after_r2scan": {"lattice_angstrom": [[10.524, -0.033, 0.1], [-0.033, 10.783, -0.156], [0.1, -0.156, 10.884]], "sites_fractional": [["Hf", 0.9632, 0.5815, 0.5863], ["O", 0.4848, 0.3528, 0.6696], ["O", 0.3612, 0.8897, 0.1489], ["O", 0.191, 0.883, 0.8532], ["O", 0.6748, 0.8734, 0.3953], ["O", 0.5052, 0.0984, 0.682], ["O", 0.5577, 0.8049, 0.64], ["Be", 0.7466, 0.9419, 0.9114], ["O", 0.64, 0.4585, 0.0042], ["Hf", 0.5764, 0.7189, 0.4581], ["O", 0.7676, 0.2496, 0.9643], ["O", 0.5324, 0.0554, 0.2222], ["O", 0.46, 0.2101, 0.434], ["O", 0.7379, 0.8204, 0.8259], ["Be", 0.2129, 0.25, 0.7457], ["O", 0.8439, 0.4488, 0.5128], ["Be", 0.6374, 0.0341, 0.6995], ["Be", 0.7983, 0.1701, 0.6195], ["Hf", 0.3803, 0.2029, 0.0035], ["Hf", 0.8447, 0.4972, 0.3251], ["O", 0.6895, 0.67, 0.1009], ["Be", 0.9461, 0.3397, 0.5073], ["Hf", 0.9947, 0.8203, 0.3652], ["Be", 0.278, 0.6193, 0.4772], ["Be", 0.3333, 0.4405, 0.3541], ["Hf", 0.85, 0.4152, 0.866], ["Be", 0.407, 0.7918, 0.6375], ["Hf", 0.575, 0.2355, 0.2927], ["O", 0.7085, 0.3787, 0.2505], ["Be", 0.6267, 0.3131, 0.0017], ["Be", 0.698, 0.1874, 0.8448], ["Be", 0.9952, 0.6684, 0.8852], ["Hf", 0.0677, 0.0691, 0.5402], ["O", 0.4885, 0.7833, 0.8744], ["Hf", 0.3529, 0.8929, 0.96], ["Hf", 0.9031, 0.1498, 0.3249], ["Be", 0.1744, 0.0712, 0.1117], ["O", 0.53, 0.2689, 0.1045], ["O", 0.9816, 0.7306, 0.7439], ["O", 0.1248, 0.5877, 0.869], ["Be", 0.1007, 0.2802, 0.9827], ["O", 0.0454, 0.9826, 0.7005], ["Be", 0.6228, 0.3476, 0.735], ["O", 0.0745, 0.9578, 0.133], ["Hf", 0.1597, 0.8035, 0.6852], ["O", 0.4771, 0.4167, 0.3143], ["Be", 0.7404, 0.9994, 0.4553], ["O", 0.1342, 0.8832, 0.4871], ["O", 0.129, 0.7498, 0.2411], ["O", 0.5088, 0.7181, 0.2641], ["Be", 0.157, 0.6545, 0.9922], ["Be", 0.273, 0.4614, 0.0865], ["O", 0.7509, 0.2638, 0.7235], ["Be", 0.4686, 0.452, 0.5641], ["Be", 0.9704, 0.0469, 0.0932], ["O", 0.152, 0.5468, 0.1129], ["O", 0.3428, 0.2448, 0.8204], ["O", 0.8603, 0.5944, 0.9147], ["O", 0.3562, 0.9758, 0.3918], ["Be", 0.3844, 0.0101, 0.2468], ["O", 0.062, 0.1631, 0.0619], ["O", 0.2428, 0.3341, 0.0284], ["Be", 0.8298, 0.7411, 0.7514], ["Be", 0.2114, 0.4253, 0.5805], ["O", 0.0377, 0.5283, 0.3345], ["O", 0.2213, 0.3461, 0.3182], ["O", 0.9095, 0.9846, 0.4248], ["O", 0.2969, 0.7116, 0.9981], ["Be", 0.1118, 0.4738, 0.7911], ["Be", 0.5991, 0.8015, 0.7802], ["Hf", 0.6962, 0.8219, 0.2034], ["O", 0.3217, 0.7115, 0.7269], ["O", 0.3319, 0.4755, 0.5119], ["O", 0.2216, 0.1687, 0.6079], ["O", 0.2889, 0.1269, 0.1952], ["Be", 0.3714, 0.4087, 0.7753], ["O", 0.6893, 0.0472, 0.8311], ["O", 0.5658, 0.267, 0.8643], ["Be", 0.8283, 0.139, 0.0223], ["O", 0.9065, 0.6926, 0.4469], ["Be", 0.6799, 0.5555, 0.6514], ["O", 0.4002, 0.5343, 0.1183], ["O", 0.8909, 0.5397, 0.1442], ["Be", 0.3863, 0.6651, 0.8484], ["O", 0.6829, 0.932, 0.059], ["O", 0.2474, 0.0606, 0.9767], ["O", 0.479, 0.039, 0.9824], ["Hf", 0.3855, 0.0909, 0.5427], ["O", 0.5714, 0.5545, 0.558], ["Be", 0.5706, 0.503, 0.8872], ["O", 0.226, 0.4047, 0.722], ["O", 0.9746, 0.4541, 0.7356], ["Be", 0.0912, 0.3986, 0.3708], ["O", 0.7222, 0.1414, 0.3799], ["O", 0.2725, 0.5887, 0.328], ["Be", 0.2125, 0.2056, 0.2956], ["O", 0.9973, 0.3881, 0.9815], ["O", 0.0825, 0.4032, 0.5221], ["O", 0.4306, 0.5218, 0.8511], ["O", 0.9508, 0.3247, 0.3455], ["O", 0.8975, 0.0213, 0.9543], ["O", 0.8864, 0.8208, 0.2102], ["O", 0.034, 0.7402, 0.0073], ["O", 0.3206, 0.9164, 0.6169], ["Be", 0.0311, 0.817, 0.1256], ["Be", 0.8133, 0.6119, 0.0506], ["O", 0.786, 0.6493, 0.6515], ["Be", 0.5683, 0.0168, 0.0882], ["Be", 0.4717, 0.2203, 0.7562], ["O", 0.3779, 0.7378, 0.486], ["Be", 0.0143, 0.4908, 0.0822], ["O", 0.0997, 0.2143, 0.8334], ["O", 0.1035, 0.13, 0.3649], ["Hf", 0.0771, 0.0375, 0.8778], ["O", 0.6704, 0.4802, 0.7749], ["O", 0.148, 0.6457, 0.5627], ["Hf", 0.5795, 0.5187, 0.1897], ["Hf", 0.3349, 0.7061, 0.1873], ["Be", 0.2959, 0.8727, 0.4729], ["O", 0.8494, 0.1105, 0.1579], ["O", 0.6915, 0.6119, 0.3374], ["Be", 0.1347, 0.5978, 0.2608], ["O", 0.7329, 0.044, 0.5931], ["O", 0.9258, 0.2003, 0.5504]]}, "run_times": ["r²SCAN and HSE06 on the channel's crystal in our DFT code (4 atoms): 11 s on 16 vCPUs (Intel Xeon).", "melt, quench and vibrations of the glass with PET-MAD, 6 runs (124 atoms): 1,548 to 3,564 s each on 4 vCPUs (AMD EPYC, Intel Xeon).", "r²SCAN relaxation of the glass in our DFT code, 6 runs (124 atoms): 141 to 421 s each on 16 vCPUs (AMD EPYC, Intel Xeon).", "levels of the glass in our DFT code, once with HSE06 and twice with dielectric-dependent PBE0, 6 runs (124 atoms): 295 to 444 s each on 16 vCPUs (AMD EPYC).", "melt and quench of the insulator on the channel with PET-MAD, 10 runs (308 atoms): 1,004 to 3,912 s each on 16 vCPUs (AMD EPYC, Intel Xeon).", "r²SCAN relaxation of the stack in our DFT code, 10 runs (398 atoms): 371 to 1,036 s each on 16 vCPUs (AMD EPYC, Intel Xeon)."]}